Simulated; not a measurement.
{"title": "Cl* + H* → HCl(g), at two bonded surface atoms (Si–Cl and Si–H) on otherwise H-covered Si(110)", "sort": "recombinative desorption", "process": "epitaxy on Si from the vapour, or its doping, pretreatment or contamination", "equation": "Cl* + H* → HCl(g)", "surface": "H-covered Si(110): unreconstructed. Each dangling bond bears H, except at the reacting site. The site is two bonded surface atoms (Si and Si), of which the first bears Cl and the second H. In the equation, * marks a group on the surface.", "series": [{"series": "recombinative desorption, as the reaction changes (crystal: Si; face: (110); cover of the other sites: H; site: two bonded surface atoms)", "what_changes": "the reaction", "here": "Cl* + H* → HCl(g), at two bonded surface atoms (Si–Cl and Si–H)"}, {"series": "recombinative desorption, as the face changes (reaction: Cl* + H* → HCl(g); crystal: Si; cover of the other sites: H)", "what_changes": "the face", "here": "(110), at two bonded surface atoms (Si–Cl and Si–H)"}, {"series": "recombinative desorption, as the crystal changes (reaction: Cl* + H* → HCl(g); face: (110); cover of the other sites: H; site: two bonded surface atoms)", "what_changes": "the crystal", "here": "Si, at two bonded surface atoms (Si–Cl and Si–H)"}, {"series": "recombinative desorption, as the site changes (reaction: Cl* + H* → HCl(g); crystal: Si; face: (110); cover of the other sites: H)", "what_changes": "the site", "here": "at two bonded surface atoms (Si–Cl and Si–H)"}, {"series": "recombinative desorption, as the site's atoms change (reaction: Cl* + H* → HCl(g); crystal: Si; face: (110); cover of the other sites: H; site: two bonded surface atoms)", "what_changes": "the site's atoms", "here": "at two bonded surface atoms (Si–Cl and Si–H)"}], "method": {"slab": "The slab has 5 atomic layers, and was built at the bulk's r²SCAN+rVV10 lattice constants. Its lowest layer is held, as is the underside's ending of H. The top's reconstruction and cover were chosen, and weren't tested against others. For this record DFT relaxed all but the 24 held atoms of the slab's 84 (Si₆₀H₂₃Cl), in a periodic cell of 11.53 by 10.87 Å at 90° (1.25 nm²) that is 25 Å high.", "dft": "Plane-wave PAW DFT in our DFT code, with a cutoff of 510 eV (around which the plane waves fade out), a 2×2 mesh of k-points shifted from Γ by 0.5 and 0.5 of a step, Gaussian smearing of 0.02 eV and a dipole correction. Each gas is one molecule in a box, at the same cutoff. Structures were converged on r²SCAN+rVV10's own forces, to 0.03 eV/Å unless a doubt says otherwise, by our optimiser, in which a learned potential only chooses the next point. Each energy is then a single point with a search for lower electronic states, magnetic ones included. The values in HSE06-D3(BJ), rev-vdW-DF2 and RPBE are such single points on r²SCAN+rVV10's structures, and not those methods' own minima or saddles. RPBE has no dispersion term, so can put a state that dispersion binds, as it does a large adsorbed molecule, far too high.", "search": "Paths were searched with the potential PET-MAD (PET-MAD-S 1.6, learned from r²SCAN without spin), with D3(BJ) added. From 3 choices of reacting atoms it relaxed 95 poses with the bonds half made, tried to climb from 3 of them to saddles, and drove the bonds from 10 other starts, and found 12 paths, repeats included. One of the lowest paths was then tried in DFT. Each saddle has a negative curvature in DFT, and was followed down on both sides. A lower path, or another reaction altogether, may exist.", "clusters": "A value “on a cluster” is the slab's in HSE06-D3(BJ), plus the named method's less HSE06-D3(BJ)'s on H13ClSi6, which is cut from each structure around the reacting atoms, with H on its 10 cut bonds. A gas is its own cluster. Those runs are our DFT code's, all-electron and scalar-relativistic, with the functionals in x2c-TZVPPall with added diffuse functions, and with no counterpoise correction. CCSD(T) is on restricted Hartree–Fock orbitals, with a frozen core and frozen natural orbitals, in x2c-TZVPPall, and MP2 adds the step to x2c-QZVPPall with diffuse functions, without extrapolating. Whatever the cluster leaves out, such as most of a molecule's binding by dispersion, stays the hybrid's. As a test of the cut, the change from r²SCAN+rVV10 to HSE06-D3(BJ) in the barrier differs by 0.03 eV between cluster and slab, or 1% of that value.", "zero_point_terms": "They are harmonic, from the vibrations of 10 atoms at and around the reacting bonds, with all the others held. Each is for r²SCAN+rVV10's own states, and needn't suit a method whose value is between others."}, "known_errors": ["This sort of step missed our check against measurements. Against 6 measured barriers to the desorption of H₂ from Si, Ge and diamond, and of HCl and HBr from Ge, with zero-point terms added and the lowest of our mechanisms for each, r²SCAN+rVV10 was off by 0.33 eV on average (15% of their mean size), and too high in 4. On the same structures the error was 0.34 eV (15%) in HSE06-D3(BJ), 0.43 eV (19%) in rev-vdW-DF2, 0.49 eV (21%) in RPBE. Of 8 differences over 0.3 eV between those cases, r²SCAN+rVV10 had the right sign in 8, and was off by 0.63 eV (39%) on average. Most of the references rest on desorption peaks with an assumed prefactor, and are uncertain by about 15%. The largest misses, on diamond, are each for one mechanism. ", "In 94 random steps of this kind, a second search with two to four times the tries found a path more than 0.1 eV lower, or one with no barrier, in 6, where barriers averaged 1.0 eV. Six slower ones hadn't ended, and neither search can find a mechanism that wasn't among its routes.", "On our structures, mostly of non-metals, VASP's single points repeated 133 of r²SCAN+rVV10's barriers to 0.008 eV on average (1% of their mean size), and 159 reaction energies to 0.012 eV (1%). A finer k-mesh moved such values by under 0.01 eV on average (under 1%), and by 0.17 eV at most.", "Energies are electronic ones, extrapolated to no smearing, with no zero-point, thermal or entropy terms and no spin–orbit coupling. They hold for this slab and coverage, and the slab's size wasn't varied for this case."], "reacting_bonds": {"site_and_mechanism": "the two groups join and leave", "bonds_to_form": ["Cl84–H83"], "bonds_to_break": ["Si2–H83"], "bonds_free_to_break_or_stay": ["Si5–Cl84"]}, "outcome": "One saddle was found on the path. The path's largest rise is from the surface before the step to the products apart.", "values": [{"quantity": "barrier", "definition": "The energy of the saddle less that of the surface before the step.", "eV": {"r²SCAN+rVV10": 2.82, "CCSD(T) on a cluster": 2.89, "HSE06-D3(BJ)": 2.74, "rev-vdW-DF2": 2.58, "RPBE": 2.55, "ωB97M-V on a cluster": 2.85}, "agreement": "The slab's 3 methods with dispersion span 0.24 eV, or 9% of r²SCAN+rVV10's value.", "zero_point_term_to_add_eV": {"r²SCAN+rVV10": -0.06}}, {"quantity": "reverse barrier", "definition": "The energy of the saddle less that of the path's end.", "eV": {"r²SCAN+rVV10": 0.0, "CCSD(T) on a cluster": 0.05, "HSE06-D3(BJ)": 0.02, "rev-vdW-DF2": 0.01, "RPBE": 0.02, "ωB97M-V on a cluster": 0.04}, "agreement": "The slab's 3 methods with dispersion span 0.02 eV.", "zero_point_term_to_add_eV": {"r²SCAN+rVV10": -0.01}}, {"quantity": "largest rise", "definition": "Each method's own largest rise from one state to a later one, between the reactants and the products, among the states that it calculated. In r²SCAN+rVV10 it's from the surface before the step to the products apart.", "eV": {"r²SCAN+rVV10": 3.12, "CCSD(T) on a cluster": 3.07, "HSE06-D3(BJ)": 3.06, "rev-vdW-DF2": 2.85, "RPBE": 2.55, "ωB97M-V on a cluster": 3.14}, "agreement": "The slab's 3 methods with dispersion span 0.27 eV, or 9% of r²SCAN+rVV10's value.", "zero_point_term_to_add_eV": {"r²SCAN+rVV10": -0.09}}, {"quantity": "reaction energy", "definition": "The energy of the products apart less that of the surface before the step. It's negative where the step releases energy. The surface after is the lowest of 3 relaxed forms.", "eV": {"r²SCAN+rVV10": 3.12, "CCSD(T) on a cluster": 3.07, "HSE06-D3(BJ)": 3.06, "rev-vdW-DF2": 2.85, "RPBE": 2.44, "ωB97M-V on a cluster": 3.14}, "agreement": "The slab's 3 methods with dispersion agree on the sign, and span 0.27 eV, or 9% of r²SCAN+rVV10's value. RPBE, without dispersion, has the same sign as r²SCAN+rVV10.", "zero_point_term_to_add_eV": {"r²SCAN+rVV10": -0.09}}, {"quantity": "reaction energy before anything leaves", "definition": "The energy of the path's end less that of the surface before the step.", "eV": {"r²SCAN+rVV10": 2.81, "CCSD(T) on a cluster": 2.84, "HSE06-D3(BJ)": 2.72, "rev-vdW-DF2": 2.57, "RPBE": 2.53, "ωB97M-V on a cluster": 2.81}, "agreement": "The slab's 3 methods with dispersion agree on the sign, and span 0.24 eV, or 9% of r²SCAN+rVV10's value. RPBE, without dispersion, has the same sign as r²SCAN+rVV10.", "zero_point_term_to_add_eV": {"r²SCAN+rVV10": -0.05}}, {"quantity": "desorption energy of what leaves", "definition": "The energy of the products apart less that of the path's end. It includes the surface's relaxation afterwards, and no barrier to it was searched for.", "eV": {"r²SCAN+rVV10": 0.3, "CCSD(T) on a cluster": 0.23, "HSE06-D3(BJ)": 0.33, "rev-vdW-DF2": 0.28, "RPBE": -0.09, "ωB97M-V on a cluster": 0.33}, "agreement": "The slab's 3 methods with dispersion agree on the sign, and span 0.05 eV, or 17% of r²SCAN+rVV10's value. RPBE, without dispersion, has the opposite sign to r²SCAN+rVV10.", "zero_point_term_to_add_eV": {"r²SCAN+rVV10": -0.04}}], "rate_constants": {"about": "log₁₀ of rates in s⁻¹ over one saddle at one site, by harmonic transition-state theory. Each takes its method's energies, and r²SCAN+rVV10's quantum vibrations of the atoms that the zero-point terms cover, with those under 50 cm⁻¹ raised to that. The spread is that of the methods with dispersion. It isn't the whole error, since tunnelling, other paths, anharmonic motion and the other atoms' entropy are left out. None is given where a barrier is too low for the theory, or from a molecule that the method binds by under 3kT. They haven't been checked against measurements, and aren't rates of growth or etching.", "tables": [{"of": "From the surface before the step over the saddle. The products lie above this saddle, so the whole step can be far slower.", "rates": [{"celsius": 400, "log10_per_second": {"r²SCAN+rVV10": -7.1, "CCSD(T) on a cluster": -7.6, "HSE06-D3(BJ)": -6.6, "rev-vdW-DF2": -5.3, "RPBE": -5.1, "ωB97M-V on a cluster": -7.3}, "spread_in_decades": 2.3}, {"celsius": 600, "log10_per_second": {"r²SCAN+rVV10": -2.3, "CCSD(T) on a cluster": -2.7, "HSE06-D3(BJ)": -1.9, "rev-vdW-DF2": -0.9, "RPBE": -0.7, "ωB97M-V on a cluster": -2.5}, "spread_in_decades": 1.8}, {"celsius": 800, "log10_per_second": {"r²SCAN+rVV10": 0.7, "CCSD(T) on a cluster": 0.4, "HSE06-D3(BJ)": 1.1, "rev-vdW-DF2": 1.9, "RPBE": 2.0, "ωB97M-V on a cluster": 0.6}, "spread_in_decades": 1.5}, {"celsius": 1000, "log10_per_second": {"r²SCAN+rVV10": 2.8, "CCSD(T) on a cluster": 2.5, "HSE06-D3(BJ)": 3.1, "rev-vdW-DF2": 3.8, "RPBE": 3.9, "ωB97M-V on a cluster": 2.7}, "spread_in_decades": 1.3}]}, {"of": "Backwards from the path's end over the saddle. The molecule can desorb instead, so this doesn't rank gases by how readily they react.", "rates": [{"celsius": 400, "log10_per_second": {"r²SCAN+rVV10": null, "CCSD(T) on a cluster": 11.6, "HSE06-D3(BJ)": null, "rev-vdW-DF2": null, "RPBE": null, "ωB97M-V on a cluster": null}}]}]}, "notes": ["HSE06-D3(BJ)'s values, and those on a cluster that build on them, are less sure, since the program warned of the path's end (dispersion reference change)."], "states": {"about": "All of these are r²SCAN+rVV10's, unless a key names another method. An atom's number is its place in the cell, and a bonded neighbour is any atom within about 1.3 times the sum of the covalent radii, which at a saddle can be a mere contact. Energies count from the surface before the step, with any arriving gas far away. An imaginary wavenumber is from DFT's curvature along a direction that the optimiser's model gave, so its size is a lower limit. Stiff vibrations are the harmonic ones above 1300 cm⁻¹, of the atoms around the reacting bonds alone. Bader's charges are left out where their basins were doubtful, and on a slab with covalent bonds between like atoms, where their signs can mislead. Löwdin's are on another scale, and are too positive by the electrons that their orbitals miss, as their mean shows. A slab's gap and edges are those of the whole thin slab at its k-points, surface states and underside included, so they aren't the material's own. Those points omit Γ, so they can overstate even the slab's gap, and serve only to compare states. Where a molecule has no bound empty level, its LUMO is a state of its box. The dipole is the whole cell's, and is positive where its positive end is on top.", "in_order": [{"state": "the surface before the step", "is": "a minimum", "energy_eV": 0.0, "lengths_Å": {"Cl84–H83": 3.85, "Si2–H83": 1.49, "Si5–Cl84": 2.09}, "stiff_vibrations_per_cm": [2153, 2154, 2157], "bonded_neighbours_Å": {"Si2": "H83 1.49, Si5 2.34, Si4 2.34, Si14 2.35", "Si5": "Cl84 2.09, Si2 2.34, Si3 2.34, Si17 2.35", "H83": "Si2 1.49", "Cl84": "Si5 2.09"}, "loewdin_charges_e": {"Si2": 0.13, "Si5": 0.37, "H83": -0.04, "Cl84": -0.25, "mean of all atoms": 0.04}, "gap_eV": {"r²SCAN+rVV10": 2.07, "HSE06-D3(BJ)": 2.51}, "band_edges_from_the_vacuum_eV": {"r²SCAN+rVV10": {"highest_filled": -5.46, "lowest_empty": -3.39}, "HSE06-D3(BJ)": {"highest_filled": -5.7, "lowest_empty": -3.19}}, "dipole_e_Å": -0.12}, {"state": "the path's start", "is": "a minimum", "energy_eV": 0.0, "lengths_Å": {"Cl84–H83": 3.85, "Si2–H83": 1.5, "Si5–Cl84": 2.09}}, {"state": "the saddle", "is": "a saddle", "energy_eV": 2.82, "lengths_Å": {"Cl84–H83": 1.32, "Si2–H83": 2.52, "Si5–Cl84": 2.64}, "angles_deg": {"Si2–H83–Cl84": 128, "Si5–Cl84–H83": 74}, "imaginary_wavenumber_per_cm": 71, "stiff_vibrations_per_cm": [2124, 2151, 2319], "bonded_neighbours_Å": {"Si2": "Si5 2.31, Si4 2.37, Si14 2.38", "Si5": "Si2 2.31, Si17 2.33, Si3 2.34, Cl84 2.64", "H83": "Cl84 1.32", "Cl84": "H83 1.32, Si5 2.64"}, "loewdin_charges_e": {"Si2": -0.24, "Si5": 0.28, "H83": 0.26, "Cl84": -0.05, "mean of all atoms": 0.04}, "gap_eV": {"r²SCAN+rVV10": 1.42, "HSE06-D3(BJ)": 1.84}, "dipole_e_Å": 0.08}, {"state": "the path's end", "is": "a minimum", "energy_eV": 2.81, "lengths_Å": {"Cl84–H83": 1.3, "Si2–H83": 2.84, "Si5–Cl84": 2.79}, "stiff_vibrations_per_cm": [2123, 2152, 2698], "bonded_neighbours_Å": {"Si2": "Si5 2.30, Si4 2.37, Si14 2.39", "Si5": "Si2 2.30, Si17 2.33, Si3 2.34", "H83": "Cl84 1.30", "Cl84": "H83 1.30"}, "loewdin_charges_e": {"Si2": -0.23, "Si5": 0.26, "H83": 0.28, "Cl84": -0.07, "mean of all atoms": 0.04}, "gap_eV": {"r²SCAN+rVV10": 1.31, "HSE06-D3(BJ)": 1.73}, "dipole_e_Å": 0.1}, {"state": "the surface after the step", "is": "a minimum", "stiff_vibrations_per_cm": [2137, 2160], "bonded_neighbours_Å": {"Si2": "Si5 2.28, Si4 2.37, Si14 2.41", "Si5": "Si2 2.28, Si17 2.32, Si3 2.34"}, "loewdin_charges_e": {"Si2": -0.14, "Si5": 0.21, "mean of all atoms": 0.04}, "gap_eV": {"r²SCAN+rVV10": 0.99, "HSE06-D3(BJ)": 1.41}, "band_edges_from_the_vacuum_eV": {"r²SCAN+rVV10": {"highest_filled": -5.14, "lowest_empty": -4.15}, "HSE06-D3(BJ)": {"highest_filled": -5.35, "lowest_empty": -3.94}}, "dipole_e_Å": -0.07}, {"state": "the leaving gas", "is": "a molecule of HCl", "lengths_Å": {"Cl84–H83": 1.28}, "stiff_vibrations_per_cm": [2970], "bonded_neighbours_Å": {"H83": "Cl84 1.28", "Cl84": "H83 1.28"}, "loewdin_charges_e": {"H83": 0.28, "Cl84": -0.19, "mean of all atoms": 0.05}, "homo_lumo_gap_eV": {"r²SCAN+rVV10": 7.77, "HSE06-D3(BJ)": 8.29}}]}, "structures": {"about": "Positions in Å of the reacting groups and the atoms that hold them, with the vacuum along +z. The slab is periodic in its plane, so two bonded atoms may be printed a cell apart. The minima and saddles are r²SCAN+rVV10's.", "the path's start": "Si2 3.83 1.34 14.87; Si3 7.70 1.34 14.87; Si4 1.92 2.71 14.88; Si5 5.77 2.66 14.85; Si14 3.84 -0.01 12.95; Si17 5.77 4.09 12.98; H83 3.86 0.48 16.09; Cl84 5.76 3.78 16.61", "the saddle": "Si2 3.81 1.16 15.14; Si3 7.68 1.35 14.82; Si4 2.00 2.67 14.86; Si5 5.64 2.44 14.53; Si14 3.85 0.03 13.05; Si17 5.76 4.14 12.95; H83 4.88 2.45 17.03; Cl84 5.64 3.53 16.94", "the path's end": "Si2 3.79 1.15 15.17; Si3 7.67 1.34 14.81; Si4 1.99 2.66 14.86; Si5 5.61 2.41 14.52; Si14 3.87 0.04 13.05; Si17 5.75 4.13 12.96; H83 5.03 2.63 17.25; Cl84 5.77 3.66 17.00"}, "run_times": ["relaxations with the learned potential PET-MAD and D3(BJ) (84 atoms): 17 s on 8 vCPUs (Intel Xeon).", "search for the step's paths with the learned potential PET-MAD and D3(BJ) (84 atoms): 1,855 s on 16 vCPUs (AMD EPYC).", "r²SCAN+rVV10 relaxation in our DFT code, with the learned potential PET-MAD choosing the steps, 4 runs (82 to 84 atoms): 31 to 55 s each on 16 vCPUs (AMD EPYC, Intel Xeon).", "r²SCAN+rVV10 single point in our DFT code, with a search for lower electronic states, 8 runs (82 to 84 atoms): 45 to 115 s each on 16 vCPUs (AMD EPYC, Intel Xeon).", "r²SCAN+rVV10 search for saddles and their ends in our DFT code, with the learned potential PET-MAD choosing the steps (84 atoms): 534 s on 16 vCPUs (AMD EPYC).", "r²SCAN+rVV10 relaxation of a molecule in our DFT code, with the learned potential PET-MAD choosing the steps (2 atoms): 11 s on 8 vCPUs (AMD EPYC).", "r²SCAN+rVV10 single point of a molecule in our DFT code, with a search for lower electronic states (2 atoms): 16 s on 8 vCPUs (AMD EPYC).", "rev-vdW-DF2 single point of a molecule in our DFT code, with a search for lower electronic states (2 atoms): 10 s on 8 vCPUs (AMD EPYC).", "RPBE single point of a molecule in our DFT code, with a search for lower electronic states (2 atoms): 5 s on 8 vCPUs (AMD EPYC).", "HSE06-D3(BJ) single point of a molecule in our DFT code, with a search for lower electronic states (2 atoms): 11 s on 8 vCPUs (AMD EPYC).", "rev-vdW-DF2 single point in our DFT code, with a search for lower electronic states (84 atoms): 39 s on 16 vCPUs (AMD EPYC).", "RPBE single point in our DFT code, with a search for lower electronic states (84 atoms): 36 s on 16 vCPUs (AMD EPYC).", "HSE06-D3(BJ) single point in our DFT code, with a search for lower electronic states (84 atoms): 12 s on one H200.", "rev-vdW-DF2 single points on 3 structures in our DFT code, with a search for lower electronic states (84 atoms): 116 s on 16 vCPUs (AMD EPYC).", "RPBE single points on 3 structures in our DFT code, with a search for lower electronic states (84 atoms): 81 s on 16 vCPUs (AMD EPYC).", "HSE06-D3(BJ) single points on 3 structures in our DFT code, with a search for lower electronic states (84 atoms): 36 s on one H200.", "r²SCAN+rVV10 force constants by finite differences in our DFT code, 4 runs (82 to 84 atoms): 237 to 379 s each on 16 vCPUs (AMD EPYC).", "r²SCAN+rVV10 force constants by finite differences in our DFT code (2 atoms): 19 s on 8 vCPUs (AMD EPYC).", "single points of a molecule or a capped cluster in HSE06-D3(BJ), ωB97M-V, r²SCAN+rVV10, in a triple-zeta basis, in our DFT code, 5 runs (2 to 20 atoms): 4 to 16 s each on 8 vCPUs (AMD EPYC).", "CCSD(T) of a molecule or a capped cluster in a triple-zeta basis, with MP2 in a quadruple-zeta one, in our DFT code, 4 runs (18 to 20 atoms): 93 to 152 s each on 16 vCPUs (AMD EPYC, Intel Xeon).", "CCSD(T) of a molecule or a capped cluster in a triple-zeta basis, with MP2 in a quadruple-zeta one, in our DFT code (2 atoms): 4 s on 8 vCPUs (AMD EPYC)."]}